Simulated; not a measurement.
{"formula": "Ru2AlSn", "space_group": "P4/mmm", "property": "Bader charges", "method": {"name": "r²SCAN, with Bader's analysis of the density", "program": "our DFT code", "known_error": "In our tests on over 100 crystals, our DFT code's and VASP's mean charges of an element differed by 0.01 e in the median, and by about 0.3 e at most, in perchlorates, where our DFT code's match a calculation with all the electrons."}, "notes": ["A Bader charge is not an oxidation state: in a salt it's usually smaller, and in an alloy it also counts how the atoms share the space.", "Our own script averages the atoms' charges, and gives any maximum of the density on a bond between two like atoms of a non-metal or metalloid to those atoms.", "Electrons between the atoms, as in an electride, count as an atom's unless the density has a maximum there.", "The values leave out spin–orbit coupling."], "structure": {"cell": {"a": 4.368, "c": 3.109}, "sites": [["Ru", "2e", 0, 0.5, 0.5], ["Al", "1a", 0, 0, 0], ["Sn", "1c", 0.5, 0.5, 0]], "relaxed_in": "r²SCAN", "starting_structure": "a calculated one from the Alexandria database"}, "values": {"mean_charges_e": {"Ru": -1.3, "Al": 1.94, "Sn": 0.66}, "mean_basin_volumes_Å3": {"Ru": 19.5, "Al": 5.9, "Sn": 14.4}}, "ground_state": {"method": "r²SCAN", "program": "our DFT code", "energy_above_hull_meV_per_atom": 21, "magnetic_order": "none"}, "notes_on_the_results": {"notes": ["The remaining notes are on the crystal's structure and ground state.", "Another structure of this formula, one built by analogy with a form of Ru₂AlGe, in space group Fm-3m, lies 17 meV per atom below the crystal."]}, "run_times": {"this_property": ["Our DFT code, r²SCAN single point with Bader charges (4 atoms, 3,388 k-points): 27 s on 4 vCPUs (Intel Xeon)."]}}